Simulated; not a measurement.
{"formula": "Sr2PbPuO6", "space_group": "P2_1/c", "property": "band gap", "method": {"name": "HSE06, without phonons or spin–orbit coupling", "program": "dft", "known_error": "We have no test on such magnets, and in our tests on four magnetic dioxides of actinides HSE06 missed the measured gap by 0.3 eV on average."}, "notes": ["Whether the gap is direct is judged in the zone of the magnetic cell, which is twice as large as the crystal's primitive cell and folds its bands.", "Spin–orbit coupling, which is left out, splits a partly filled f shell, and may change this gap markedly.", "The remaining notes are on the crystal's structure and ground state.", "A partly filled 5f shell has several states in r²SCAN, and a calculation can end in one that is up to 0.1 eV per atom above the lowest, with another gap and another ranking of the magnetic orders.", "r²SCAN puts the filled 5f levels of plutonium too high and the empty ones too low, so the real gap may be much wider than r²SCAN's, as it was by 1.5 to 2 eV in our tests of three dioxides.", "r²SCAN can choose the wrong magnetic order, or give one to a crystal that really has none."], "caution": "The crystal's structure or ground state is in some doubt; see the notes after the results.", "structure": {"cell": {"a": 5.987, "b": 6.253, "c": 10.422, "beta": 124.7}, "sites": [["Sr", "4e", 0.2304, 0.0537, 0.7447], ["Pb", "2a", 0, 0, 0], ["Pu", "2d", 0.5, 0, 0.5], ["O", "4e", 0.1707, 0.1721, 0.4528], ["O", "4e", 0.2522, 0.7269, 0.4251], ["O", "4e", 0.3935, 0.0609, 0.2754]], "relaxed_in": "r²SCAN", "starting_structure": "a calculated one from the Alexandria database"}, "values": {"band_gap_eV": 1.99, "gap_type": "direct", "least_direct_gap_eV": 1.99, "band_gap_with_spin_orbit_eV": null}, "ground_state": {"method": "r²SCAN", "program": "dft", "energy_above_hull_meV_per_atom": 54, "band_gap_eV": 0.89, "band_gap_with_spin_orbit_eV": 1.13, "magnetic_order": "antiferromagnetic"}, "notes_on_the_results": {"notes": ["HSE06 with spin–orbit coupling isn't set up here for magnets. The change that the coupling makes in r²SCAN would leave a gap of 2.23 eV, but what it does to this partly filled shell there needn't hold in HSE06.", "The remaining notes are on the crystal's structure and ground state.", "The ground state's moments on plutonium are the spins alone, without the orbital moments that spin–orbit coupling brings. The real moments on plutonium, and their order, may be quite different, or they may vanish.", "The ground state's band edges weren't searched for again with spin–orbit coupling, so its gap with that may be too wide.", "Spin–orbit coupling takes the ground state's largest spin moment from 2.12 to 0.03 μB.", "A run with spin–orbit coupling can settle in several states, so it was started both afresh and from the saved density of a run without the coupling. A further start, from very small moments on Pu, ended 12 meV per Pu atom below the lower of those, which had a gap of 0.71 eV. So that further start gives the values with the coupling. In the state that is given, Pu's spin density nearly cancels within the atom, so its moment may exist only without the coupling. These starts can't rule out a still lower state. Each run that read the density was on the DFT code, and its time includes a repeat of the run that saved it."]}, "run_times": {"this_property": ["HSE06 single point with band energies (40 atoms, 12 k-points, bands at 4 k-points, spin-polarised): 19 min on 32 vCPUs (Intel Xeon).", "PBEsol+U single point, 2 runs (40 atoms, 9 k-points, spin-polarised): 38 to 50 s each on 4 vCPUs (Intel Xeon).", "PBEsol+U search for the lowest filling of the orbitals (40 atoms, 9 k-points, spin-polarised, light settings): 4.8 min on 4 vCPUs (Intel Xeon).", "HSE06 single point (40 atoms, 12 k-points, spin-polarised): 15 min on 32 vCPUs (Intel Xeon).", "Together these used 19 vCPU-hours."]}}